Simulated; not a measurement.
{"subject": "A step of wet etching: the Si–Si bond of Si(SiH₃)₂(OH)–SiH₃, attacked in water by H₂O₂, as an oxidant, with 6 further water molecules", "context": "The cluster is a free molecule that stands for one site of silicon, with no lattice to hold it. The etchant is met in peroxide baths. Clusters and etchants are crossed systematically, so this needn't be a workable etch, and one step's rate isn't a film's etch rate.", "cluster_smiles": "O[Si:1]([SiH3])([SiH3])[SiH3:2]", "etchant_smiles": "[OH:3][OH:4]", "numbered_atoms": "1 is the centre, 2 leaves it, and 3 or an atom like it attacks, and parts from 4. Protons on N, O, S and halogens are free to move, so the names are of the starting forms.", "total_charge": 0, "method": {"search": "A learned potential (OrbMol-v2), with a correction for the solvent that we fitted to DFT, searched at random for the complexes, intermediates and saddles, with protons passing directly or by way of the other molecules. It kept only paths on which the named etchant breaks the named bond, though a water may bind the centre too, and which leave the cluster's other bonds whole. So an attack by another of the molecules, on another bond or on a capping group may be faster. Most of that search ran on a quicker network that we taught to copy the potential, which then refined the lowest. All structures are closed shells, so no path by way of radicals, or of the solid's own electrons and holes, was searched.", "structures_and_vibrations": "B3LYP-D4 in PySCF, in a C-PCM continuum of water with SMD's radii (but at least 2 Å for metals), then converged the lowest candidates, followed each saddle downhill to both its ends by relaxations in short steps, and gave the vibrations, by differences of its forces. Its basis is def2-SVP on H to F, and def2-TZVP on heavier atoms without the main groups' f functions, with diffuse functions on N, chalcogens and halogens. Every structure, vibration and energy here is from DFT or beyond. ", "energies": "Final energies are single points by PySCF, in the def2-TZVPD basis with density fitting, in SMD's continuum of water at 25 °C, with SMD18's radii for Br and I and at least 2 Å for each metal. Elements past Kr have def2's scalar-relativistic core potentials, and there is no other relativity, no spin–orbit coupling and no counterpoise correction. The second continuum is C-PCM, with 1.2 times the van der Waals radii (1.32 Å for H, and at least 2.4 Å for metals) and no surface tensions. The values in a vacuum are on the same structures. There most ions with two or more negative charges don't bind their last electrons, which only the basis holds in. CCSD(T) is a composite estimate of its basis limit in a vacuum, with ωB97M-V's solvation energy added: Hartree–Fock in quadruple zeta, MP2's correlation extrapolated from triple and quadruple zeta (both by PySCF), and Psi4's DLPNO-CCSD(T) less its local MP2 in triple zeta, with its normal cut-offs, but for a tight one on pairs and looser ones on triples. The bases are jun-cc-pV(n+d)Z for H, B to F and Al to Cl, cc-pwCVnZ for the d block, and aug-cc-pwCVnZ less its highest diffuse shell for the heavier p block, with core potentials from Cu on. The d block's outer cores and the heavier p block's d shells are correlated, and other cores are frozen. On 14 small reactions of ours, the local approximation was 0.014 eV (0.6% of their mean size) from canonical CCSD(T) on average, and at most 0.04 eV (3%), and bound every complex a little too weakly.", "charges_and_bond_orders": "Charges, Wiberg's bond orders (both in intrinsic atomic orbitals) and frontier levels are ωB97M-V's in SMD. Atoms are numbered by their lines in that point's own structure, and angles are in degrees.", "free_energies": "A free energy adds to each method's energy the zero-point and thermal terms of a rigid rotor and harmonic oscillator, with Grimme's free-rotor entropy for soft modes, at 1 mol/L. Each state is the lowest arrangement that was found for it, with no symmetry number or entropy of conformers, so values are for one bond. Changes of conformer and of hydrogen bonds, the moves of protons away from an intermediate's centre or within the reactants' and products' complexes, and a metal's uptake of water are all taken to be fast.", "barriers_and_rates": "The barrier is the largest rise in free energy along the path, from the separate reactants, their complex, or any intermediate that is reached before that rise's top. B3LYP-D4, with estimated thermal terms, judges which minima off the path are so reached. But where such a minimum seemed deep enough to raise the barrier, and its way in lay within about 30 kJ/mol of that top, ωB97M-V at 25 °C settles it for all methods. Every method's barrier is along the path that is lowest by ωB97M-V, which needn't be its own lowest. Rates are Eyring's, with no tunnelling or recrossing. The continuum is that of pure water at 25 °C at every temperature, which is a rough stand-in for a hot or concentrated bath, and its own entropy is counted in the energy. Bringing molecules together costs a gas's entropy here, so a barrier from the separate reactants probably grows too fast with temperature, by roughly 15 kJ/mol in 100 K, and these rates give no reliable activation energy."}, "known_errors": "These calculations missed their check against measurements, in every method. On 31 measured rates of molecules in water, ωB97M-V's barriers are 13 kJ/mol (17%) off on average, which is over a hundredfold in rate. It orders 49 of 53 clearly different pairs of molecules' rates rightly, but its differences are about as far off as the measured ones are large. Against 19 etch rates of Si, Ge and their compounds, each taken as one site's barrier, it's 27 kJ/mol (30%) off, and orders only 16 of 21 clear pairs rightly, so it doesn't predict selectivities. Its 22 activation energies are 30 kJ/mol (51%) too low on average. No molecule tested an oxidation, fluoride's attack on Si, or any bond of Si or Ge but Si–O, and nothing tested HfO₂, ZrO₂, a low-k film or any III–V compound but AlN. For Si–Si and Si–H bonds, ωB97M-V's barriers are 4 kJ/mol (5%) off on average against five etch rates of silicon, in baths with no oxidant. In our oxidations by peroxides, ωB97M-V is on average 14 kJ/mol (about 12% of the barrier) above CCSD(T) at 100 highest saddles whose O–O is over 1.7 Å, by up to 49, but on average level with it at 292 shorter ones. So a barrier with a long O–O is probably too high, and its choice between two mechanisms with unlike O–O lengths is unreliable. The products' complex is the lowest oxidised form that was found, which may lie further steps beyond the last saddle. In our own tests, three new searches in place of the one, with an earlier and less thorough way of following them up, moved 102 barriers by 4 kJ/mol (6%) on average, 13 of them by over 10, and by at most 26. Converging and vibrating the structures again in a triple-zeta basis on every atom moved 21 smaller cases' barriers by 1.2 kJ/mol (1.4%) on average, and by at most 4. The forces leave out the grid's response. Adding it, on a finer grid, moved 34 structures' free energies by 0.3 kJ/mol on average (0.4% of a typical barrier), and by at most 3.", "separate_reactants": {"about": "The zero of every level is the cluster alone at 1 mol/L, and the etchant together with its waters at 1 mol/L, each in the continuum.", "cluster": {"centre": "Si2", "centre's_charge": 0.52, "centre's_neighbours": [{"atoms": "Si2–Si5", "group": "SiH₃, which leaves", "length_ang": 2.355, "bond_order": 0.95, "charge": 0.36}, {"atoms": "Si2–O1", "group": "OH", "length_ang": 1.682, "bond_order": 0.74, "charge": -0.9, "hydrogen_bonds_accepted": 0, "angle_from_the_leaving_atom": 111}, {"atoms": "Si2–Si3", "group": "SiH₃", "length_ang": 2.348, "bond_order": 0.97, "charge": 0.39, "angle_from_the_leaving_atom": 110}, {"atoms": "Si2–Si4", "group": "SiH₃", "length_ang": 2.355, "bond_order": 0.95, "charge": 0.36, "angle_from_the_leaving_atom": 109}], "highest_filled_eV": -9.275, "lowest_empty_eV": 0.667}, "etchant_with_its_waters": {"molecules": "H₂O₂ + 6 H₂O", "highest_filled_eV": -10.468}}, "mechanism": "oxidation in several steps", "lowest_path_found": [{"point": "the reactants' complex", "molecules": "Si₄H₁₀O + H₂O₂ + 6 H₂O", "free_energy_at_25_C_kJ_per_mol": {"ωB97M-V": 19.9, "PBE0-D3(BJ)": 15.6, "r²SCAN-D4": 15.0, "LC-ωPBE-D3(BJ)": 20.6, "ωB97M-V in C-PCM": 22.2}, "energy_without_thermal_terms_by_ωB97M-V_kJ_per_mol": -39.2, "centre": "Si2", "centre's_charge": 0.5, "centre's_neighbours": [{"atoms": "Si2–Si5", "group": "SiH₃, which leaves", "length_ang": 2.35, "bond_order": 0.97, "charge": 0.38}, {"atoms": "Si2–O1", "group": "OH", "length_ang": 1.676, "bond_order": 0.74, "charge": -0.89, "hydrogen_bonds_accepted": 1, "angle_from_the_leaving_atom": 107}, {"atoms": "Si2–Si3", "group": "SiH₃", "length_ang": 2.353, "bond_order": 0.96, "charge": 0.37, "angle_from_the_leaving_atom": 110}, {"atoms": "Si2–Si4", "group": "SiH₃", "length_ang": 2.358, "bond_order": 0.95, "charge": 0.35, "angle_from_the_leaving_atom": 109}]}, {"point": "saddle 1", "what": "Between the two ends of its descents, Si2–O7 forms, H25 moves from O7 to O11 and H33 moves from O11 to O9.", "unstable_mode_per_cm": "506i", "that_mode_mostly_changes": ["O11–H33", "O9–H33"], "free_energy_at_25_C_kJ_per_mol": {"ωB97M-V": 81.0, "PBE0-D3(BJ)": 78.3, "r²SCAN-D4": 66.8, "LC-ωPBE-D3(BJ)": 81.3, "ωB97M-V in C-PCM": 88.3}, "energy_without_thermal_terms_by_ωB97M-V_kJ_per_mol": 28.8, "centre": "Si2", "centre's_charge": 0.52, "centre's_neighbours": [{"atoms": "Si2–Si5", "group": "SiH₃, which leaves", "length_ang": 2.352, "bond_order": 0.96, "charge": 0.37}, {"atoms": "Si2–O1", "group": "OH", "length_ang": 1.711, "bond_order": 0.67, "charge": -0.93, "hydrogen_bonds_accepted": 0, "angle_from_the_leaving_atom": 105}, {"atoms": "Si2–Si3", "group": "SiH₃", "length_ang": 2.338, "bond_order": 0.97, "charge": 0.4, "angle_from_the_leaving_atom": 116}, {"atoms": "Si2–Si4", "group": "SiH₃", "length_ang": 2.355, "bond_order": 0.95, "charge": 0.36, "angle_from_the_leaving_atom": 115}, {"atoms": "Si2–O7", "group": "O(O)", "length_ang": 2.646, "bond_order": 0.1, "charge": -0.51, "hydrogen_bonds_accepted": 2, "angle_from_the_leaving_atom": 79}], "other_changing_bonds": [{"atoms": "O7–H25", "length_ang": 1.418, "bond_order": 0.26}, {"atoms": "O9–H33", "length_ang": 1.154, "bond_order": 0.48}, {"atoms": "O11–H25", "length_ang": 1.071, "bond_order": 0.59}, {"atoms": "O11–H33", "length_ang": 1.272, "bond_order": 0.37}]}, {"point": "intermediate 1", "what": "an adduct", "molecules": "Si₄H₁₁O₃⁻ + H₃O⁺ + 5 H₂O", "free_energy_at_25_C_kJ_per_mol": {"ωB97M-V": 77.4, "PBE0-D3(BJ)": 82.6, "r²SCAN-D4": 68.4, "LC-ωPBE-D3(BJ)": 85.8, "ωB97M-V in C-PCM": 91.3}, "energy_without_thermal_terms_by_ωB97M-V_kJ_per_mol": 13.2, "centre": "Si2", "centre's_charge": 0.58, "centre's_neighbours": [{"atoms": "Si2–Si5", "group": "SiH₃, which leaves", "length_ang": 2.357, "bond_order": 0.94, "charge": 0.34}, {"atoms": "Si2–O1", "group": "OH", "length_ang": 1.8, "bond_order": 0.52, "charge": -0.96, "hydrogen_bonds_accepted": 0, "angle_from_the_leaving_atom": 94}, {"atoms": "Si2–Si3", "group": "SiH₃", "length_ang": 2.365, "bond_order": 0.92, "charge": 0.33, "angle_from_the_leaving_atom": 120}, {"atoms": "Si2–Si4", "group": "SiH₃", "length_ang": 2.354, "bond_order": 0.94, "charge": 0.36, "angle_from_the_leaving_atom": 119}, {"atoms": "Si2–O7", "group": "O(O)", "length_ang": 1.967, "bond_order": 0.37, "charge": -0.51, "hydrogen_bonds_accepted": 2, "angle_from_the_leaving_atom": 89}], "imaginary_modes_counted_as_real_per_cm": ["30i"]}, {"point": "saddle 2", "what": "Between the two ends of its descents, Si5–O6 forms, Si2–Si5 breaks, O6–O7 breaks, H14 moves from O10 to O1 and H24 moves from O1 to O7.", "unstable_mode_per_cm": "369i", "that_mode_mostly_changes": ["O6–O7", "Si5–O6"], "free_energy_at_25_C_kJ_per_mol": {"ωB97M-V": 87.7, "PBE0-D3(BJ)": 74.7, "r²SCAN-D4": 47.5, "LC-ωPBE-D3(BJ)": 105.5, "ωB97M-V in C-PCM": 94.7}, "energy_without_thermal_terms_by_ωB97M-V_kJ_per_mol": 32.6, "centre": "Si2", "centre's_charge": 0.75, "centre's_neighbours": [{"atoms": "Si2–Si5", "group": "SiH₃, which leaves", "length_ang": 2.495, "bond_order": 0.68, "charge": 0.26}, {"atoms": "Si2–O1", "group": "OH", "length_ang": 1.761, "bond_order": 0.56, "charge": -0.87, "hydrogen_bonds_accepted": 1, "angle_from_the_leaving_atom": 159}, {"atoms": "Si2–Si3", "group": "SiH₃", "length_ang": 2.381, "bond_order": 0.89, "charge": 0.28, "angle_from_the_leaving_atom": 91}, {"atoms": "Si2–Si4", "group": "SiH₃", "length_ang": 2.351, "bond_order": 0.93, "charge": 0.32, "angle_from_the_leaving_atom": 95}, {"atoms": "Si2–O6", "group": "O(O)", "length_ang": 1.756, "bond_order": 0.58, "charge": -0.56, "hydrogen_bonds_accepted": 1, "angle_from_the_leaving_atom": 71}], "other_changing_bonds": [{"atoms": "O1–H14", "length_ang": 1.519, "bond_order": 0.2}, {"atoms": "Si5–O6", "length_ang": 2.533, "bond_order": 0.14}, {"atoms": "O6–O7", "length_ang": 1.593, "bond_order": 0.83}, {"atoms": "O10–H14", "length_ang": 1.035, "bond_order": 0.64}]}, {"point": "the products' complex", "molecules": "Si₄H₁₀O₂ + 7 H₂O", "free_energy_at_25_C_kJ_per_mol": {"ωB97M-V": -499.4, "PBE0-D3(BJ)": -475.4, "r²SCAN-D4": -488.4, "LC-ωPBE-D3(BJ)": -488.8, "ωB97M-V in C-PCM": -498.9}, "energy_without_thermal_terms_by_ωB97M-V_kJ_per_mol": -562.2, "centre": "Si2", "centre's_charge": 1.05, "centre's_neighbours": [{"atoms": "Si2–Si5", "group": "SiH₃(O), which leaves", "length_ang": 3.124, "bond_order": 0, "charge": 1.01}, {"atoms": "Si2–O1", "group": "OH", "length_ang": 1.648, "bond_order": 0.79, "charge": -0.88, "hydrogen_bonds_accepted": 1}, {"atoms": "Si2–Si3", "group": "SiH₃", "length_ang": 2.355, "bond_order": 0.94, "charge": 0.33}, {"atoms": "Si2–Si4", "group": "SiH₃", "length_ang": 2.354, "bond_order": 0.93, "charge": 0.33}, {"atoms": "Si2–O6", "group": "O(Si)", "length_ang": 1.667, "bond_order": 0.69, "charge": -1.0, "hydrogen_bonds_accepted": 1}]}], "barrier": {"at_25_C_kJ_per_mol": {"ωB97M-V": 87.7, "PBE0-D3(BJ)": 82.6, "r²SCAN-D4": 68.4, "LC-ωPBE-D3(BJ)": 105.5, "ωB97M-V in C-PCM": 94.7}, "range_over_the_methods_kJ_per_mol": 37.1, "that_range_as_percent_of_ωB97M-V's_barrier": 42, "by_ωB97M-V_it_runs": "from the separate reactants to saddle 2", "its_parts_by_ωB97M-V_kJ_per_mol": {"energy_in_a_vacuum": 23.3, "the_continuum": 9.3, "zero_point_energy": -0.7, "thermal_enthalpy": -1.0, "minus_T_times_entropy": 56.8}, "the_same_rise_by_the_structures'_B3LYP-D4_kJ_per_mol": 84.7}, "rates": [{"celsius": 25, "barrier_by_ωB97M-V_kJ_per_mol": 87.7, "log10_of_the_rate_per_second_with_1_mol_per_L_of_etchant": {"ωB97M-V": -2.6, "PBE0-D3(BJ)": -1.7, "r²SCAN-D4": 0.8, "LC-ωPBE-D3(BJ)": -5.7, "ωB97M-V in C-PCM": -3.8}, "log10_of_the_dilute_rate_constant_from_the_separate_reactants_by_ωB97M-V_L_per_mol_s": -2.6}, {"celsius": 80, "barrier_by_ωB97M-V_kJ_per_mol": 98.6, "log10_of_the_rate_per_second_with_1_mol_per_L_of_etchant": {"ωB97M-V": -1.7, "PBE0-D3(BJ)": -1.0, "r²SCAN-D4": 1.1, "LC-ωPBE-D3(BJ)": -4.4, "ωB97M-V in C-PCM": -2.8}}], "another_path": {"mechanism": "oxidation in several steps", "points": ["the reactants' complex", "saddle 1", "intermediate 1", {"point": "saddle 3", "what": "Between the two ends of its descents, H14 moves from O10 to O1.", "unstable_mode_per_cm": "562i", "that_mode_mostly_changes": ["O10–H14", "O1–H14"], "free_energy_at_25_C_kJ_per_mol": {"ωB97M-V": 86.0, "PBE0-D3(BJ)": 85.1, "r²SCAN-D4": 70.0, "LC-ωPBE-D3(BJ)": 95.4, "ωB97M-V in C-PCM": 92.2}, "energy_without_thermal_terms_by_ωB97M-V_kJ_per_mol": 31.0, "centre": "Si2", "centre's_charge": 0.71, "centre's_neighbours": [{"atoms": "Si2–Si5", "group": "SiH₃, which leaves", "length_ang": 2.362, "bond_order": 0.92, "charge": 0.33}, {"atoms": "Si2–O1", "group": "OH₂", "length_ang": 1.755, "bond_order": 0.58, "charge": -0.77, "hydrogen_bonds_accepted": 0, "angle_from_the_leaving_atom": 122}, {"atoms": "Si2–Si3", "group": "SiH₃", "length_ang": 2.492, "bond_order": 0.76, "charge": 0.15, "angle_from_the_leaving_atom": 90}, {"atoms": "Si2–Si4", "group": "SiH₃", "length_ang": 2.357, "bond_order": 0.92, "charge": 0.31, "angle_from_the_leaving_atom": 119}, {"atoms": "Si2–O6", "group": "O(O)", "length_ang": 1.835, "bond_order": 0.45, "charge": -0.55, "hydrogen_bonds_accepted": 1, "angle_from_the_leaving_atom": 87}], "other_changing_bonds": [{"atoms": "O1–H14", "length_ang": 1.195, "bond_order": 0.42}, {"atoms": "O10–H14", "length_ang": 1.219, "bond_order": 0.41}]}, {"point": "intermediate 2", "what": "an adduct", "molecules": "Si₄H₁₂O₃ + 6 H₂O", "free_energy_at_25_C_kJ_per_mol": {"ωB97M-V": 74.6, "PBE0-D3(BJ)": 76.9, "r²SCAN-D4": 63.3, "LC-ωPBE-D3(BJ)": 84.9, "ωB97M-V in C-PCM": 78.7}, "energy_without_thermal_terms_by_ωB97M-V_kJ_per_mol": 18.3, "centre": "Si2", "centre's_charge": 0.64, "centre's_neighbours": [{"atoms": "Si2–Si5", "group": "SiH₃, which leaves", "length_ang": 2.453, "bond_order": 0.78, "charge": 0.24}, {"atoms": "Si2–O1", "group": "OH₂", "length_ang": 1.95, "bond_order": 0.36, "charge": -0.73, "hydrogen_bonds_accepted": 0, "angle_from_the_leaving_atom": 171}, {"atoms": "Si2–Si3", "group": "SiH₃", "length_ang": 2.355, "bond_order": 0.94, "charge": 0.34, "angle_from_the_leaving_atom": 93}, {"atoms": "Si2–Si4", "group": "SiH₃", "length_ang": 2.355, "bond_order": 0.93, "charge": 0.33, "angle_from_the_leaving_atom": 95}, {"atoms": "Si2–O6", "group": "O(O)", "length_ang": 1.743, "bond_order": 0.62, "charge": -0.53, "hydrogen_bonds_accepted": 1, "angle_from_the_leaving_atom": 80}]}, {"point": "saddle 4", "what": "Between the two ends of its descents, Si5–O6 forms, Si2–Si5 breaks, O6–O7 breaks, H14 moves from O1 to O10, H31 moves from O10 to O11 and H32 moves from O11 to O7.", "unstable_mode_per_cm": "430i", "that_mode_mostly_changes": ["O6–O7", "Si5–O6"], "free_energy_at_25_C_kJ_per_mol": {"ωB97M-V": 94.3, "PBE0-D3(BJ)": 84.6, "r²SCAN-D4": 50.8, "LC-ωPBE-D3(BJ)": 114.8, "ωB97M-V in C-PCM": 98.6}, "energy_without_thermal_terms_by_ωB97M-V_kJ_per_mol": 40.4, "centre": "Si2", "centre's_charge": 0.7, "centre's_neighbours": [{"atoms": "Si2–Si5", "group": "SiH₃, which leaves", "length_ang": 2.501, "bond_order": 0.65, "charge": 0.28}, {"atoms": "Si2–O1", "group": "OH₂", "length_ang": 1.855, "bond_order": 0.43, "charge": -0.73, "hydrogen_bonds_accepted": 0, "angle_from_the_leaving_atom": 166}, {"atoms": "Si2–Si3", "group": "SiH₃", "length_ang": 2.356, "bond_order": 0.93, "charge": 0.33, "angle_from_the_leaving_atom": 92}, {"atoms": "Si2–Si4", "group": "SiH₃", "length_ang": 2.355, "bond_order": 0.93, "charge": 0.33, "angle_from_the_leaving_atom": 94}, {"atoms": "Si2–O6", "group": "O(O)", "length_ang": 1.716, "bond_order": 0.65, "charge": -0.57, "hydrogen_bonds_accepted": 1, "angle_from_the_leaving_atom": 70}], "other_changing_bonds": [{"atoms": "O1–H14", "length_ang": 1.02, "bond_order": 0.66}, {"atoms": "Si5–O6", "length_ang": 2.517, "bond_order": 0.16}, {"atoms": "O6–O7", "length_ang": 1.636, "bond_order": 0.79}, {"atoms": "O10–H14", "length_ang": 1.568, "bond_order": 0.17}]}, "the products' complex"], "barrier_at_25_C_kJ_per_mol": {"ωB97M-V": 94.3, "PBE0-D3(BJ)": 85.1, "r²SCAN-D4": 70.0, "LC-ωPBE-D3(BJ)": 114.8, "ωB97M-V in C-PCM": 98.6}}, "net_reaction": {"about": "That bond's reaction with the neutral reagent, between separate molecules in the continuum with no explicit water, each at 1 mol/L but for water, which is pure. The path's own products may differ from these, as by taking up water. Against eight measured equilibria, ωB97M-V's net reactions are 28 kJ/mol (109%) too favourable for the four in which HF replaces a borate's OH, and 6 (47%) off on average for the rest.", "smiles": "OO + O[Si]([SiH3])([SiH3])[SiH3] >> O + O[Si]([SiH3])([SiH3])O[SiH3]", "free_energy_at_25_C_kJ_per_mol": {"ωB97M-V": -517.2, "PBE0-D3(BJ)": -489.3, "r²SCAN-D4": -503.6, "LC-ωPBE-D3(BJ)": -505.8, "CCSD(T)": -525.8, "ωB97M-V in C-PCM": -519.5}, "energy_without_thermal_terms_by_ωB97M-V_kJ_per_mol": -532.8}, "other_saddles_or_held_points": {"about": "These are the structures' own B3LYP-D4 energies, with no thermal terms, above the reactants' complex. None is on the paths above.", "list": [{"between": ["the products' complex", "an intermediate with the bond whole"], "is_a_saddle": true, "energy_kJ_per_mol": 88.7, "changing_bonds_ang": ["Si–Si 2.41", "Si–O 2.63", "Si–O 1.79", "O–O 1.60"]}]}, "starts_in_the_search": 8635, "series": ["Si–SiH₃, with OH or SiH₃ on the centre, in which what changes is the number of SiH₃ groups on the centre", "Si(OH)–SiH₃, with SiH₃ or GeH₃ on the centre, in which what changes is the number of GeH₃ groups on the centre", "M(OH) with three M′H₃ groups, one of which leaves, in which what changes is the elements M and M′", "Si(SiH₃)(OH)R–SiH₃, in which what changes is the group R on the centre", "Si(SiH₃)₂(OH)–SiH₃ with each etchant"], "structures_ang": {"the separate cluster": ["O 1.769 0.957 -0.796", "Si 0.400 0.199 -0.180", "Si 0.738 -2.098 -0.523", "Si 0.139 0.630 2.121", "Si -1.545 0.896 -1.312", "H 1.812 1.925 -0.749", "H 1.955 -2.570 0.191", "H -0.440 -2.839 0.001", "H 0.890 -2.403 -1.970", "H 1.317 0.153 2.893", "H -0.026 2.088 2.373", "H -1.073 -0.075 2.619", "H -1.761 2.358 -1.143", "H -2.724 0.178 -0.758", "H -1.449 0.602 -2.767"], "the reactants' complex": ["O -1.464 0.402 1.163", "Si -0.771 1.772 1.834", "Si -0.959 3.608 0.374", "Si 1.511 1.426 2.322", "Si -1.907 2.224 3.841", "O -0.437 -2.030 1.590", "O -1.454 -2.922 1.095", "O 1.336 0.518 -1.591", "O -1.390 0.164 -1.444", "O 1.227 -3.027 -2.491", "O 1.768 -0.798 -3.957", "O 1.784 -1.693 -0.094", "O -1.291 -2.611 -1.584", "H 1.545 -3.857 -2.875", "H -2.380 3.879 0.026", "H -0.395 4.813 1.039", "H -0.205 3.369 -0.885", "H 2.354 1.461 1.098", "H 1.981 2.499 3.239", "H 1.710 0.113 2.992", "H -3.351 2.474 3.590", "H -1.787 1.082 4.788", "H -1.319 3.431 4.482", "H -0.864 -1.131 1.518", "H -1.473 0.326 0.155", "H 1.552 -0.214 -0.953", "H 1.740 1.321 -1.230", "H -1.366 -2.846 0.105", "H -0.439 0.386 -1.581", "H -0.409 -2.844 -1.974", "H 1.475 -2.305 -3.125", "H 2.684 -0.712 -4.261", "H 1.699 -0.204 -3.171", "H 1.006 -1.857 0.484", "H 1.662 -2.297 -0.859", "H -1.426 -0.813 -1.567", "H -1.949 -3.106 -2.094"], "saddle 1": ["O 0.818 -1.539 4.282", "Si 0.439 -0.892 2.744", "Si -1.895 -0.800 2.834", "Si 1.206 -2.486 1.188", "Si 1.552 1.178 2.650", "O -0.763 1.447 0.394", "O -0.392 0.041 0.412", "O 0.801 -1.083 -3.527", "O -1.603 -0.130 -3.153", "O 1.664 2.663 -2.380", "O -2.158 -1.031 -0.974", "O -1.071 2.274 -2.165", "O 1.708 0.081 -1.297", "H 1.758 -1.652 4.492", "H -2.510 -1.843 1.971", "H -2.395 -1.026 4.221", "H -2.433 0.523 2.406", "H 2.614 -2.227 0.778", "H 1.182 -3.831 1.831", "H 0.380 -2.567 -0.043", "H 0.668 2.312 3.034", "H 2.658 1.146 3.652", "H 2.162 1.480 1.332", "H -1.518 1.491 1.010", "H -1.398 -0.601 -0.355", "H 0.840 -2.047 -3.435", "H 1.195 -0.715 -2.683", "H -1.431 0.827 -2.905", "H -0.694 -0.521 -3.377", "H 0.679 2.676 -2.357", "H 1.938 3.371 -1.777", "H -2.033 -1.992 -0.936", "H -1.894 -0.610 -2.145", "H -1.732 2.977 -2.254", "H -1.061 2.021 -1.204", "H 1.771 1.010 -1.611", "H 0.947 0.075 -0.654"], "intermediate 1": ["O 0.882 -1.259 3.947", "Si 0.538 -0.727 2.262", "Si 1.382 -2.732 1.336", "Si -1.748 -0.532 2.789", "Si 1.914 1.183 2.404", "O -0.490 1.065 0.351", "O 0.125 -0.257 0.397", "O 1.905 -0.087 -1.649", "O -0.044 -0.683 -3.182", "O 0.864 2.492 -1.580", "O -1.399 -1.685 -1.267", "O -1.154 1.659 -3.296", "O -2.767 1.249 -1.185", "H 1.822 -1.335 4.169", "H 0.554 -3.890 1.787", "H 1.468 -2.825 -0.149", "H 2.757 -2.980 1.863", "H -2.185 -1.608 3.727", "H -2.048 0.755 3.484", "H -2.656 -0.601 1.611", "H 1.250 2.296 3.145", "H 3.147 0.867 3.188", "H 2.375 1.746 1.104", "H 0.090 1.579 -0.268", "H -0.881 -1.210 -0.553", "H 1.887 0.890 -1.722", "H 1.376 -0.243 -0.822", "H -0.490 0.218 -3.345", "H 0.817 -0.464 -2.643", "H 0.189 2.417 -2.292", "H 1.052 3.437 -1.476", "H -1.244 -2.631 -1.124", "H -0.641 -1.163 -2.485", "H -1.580 2.015 -4.091", "H -1.864 1.558 -2.603", "H -2.010 1.101 -0.566", "H -3.192 0.381 -1.264"], "saddle 2": ["O 1.297 1.040 0.109", "Si -0.328 1.237 0.756", "Si 0.373 0.962 3.015", "Si -0.787 3.524 0.466", "Si -2.671 0.638 1.368", "O -1.042 0.292 -0.541", "O -0.186 0.189 -1.881", "O -0.907 -2.497 -0.100", "O 3.205 -2.054 -1.587", "O 2.693 -1.014 0.702", "O -1.703 1.898 -3.372", "O 1.033 -2.646 1.753", "O 0.648 -2.314 -2.437", "H 2.146 -0.161 0.489", "H 0.004 -0.378 3.564", "H 1.837 1.121 3.263", "H -0.324 1.963 3.874", "H -1.437 3.782 -0.854", "H -1.730 4.016 1.511", "H 0.421 4.399 0.524", "H -3.734 1.226 0.496", "H -2.979 -0.820 1.470", "H -2.943 1.183 2.738", "H 1.229 0.908 -0.861", "H -0.739 0.780 -2.458", "H -1.062 -1.531 -0.191", "H -0.413 -2.712 -0.919", "H 2.304 -2.221 -1.974", "H 3.625 -2.925 -1.516", "H 2.937 -1.441 -0.201", "H 2.044 -1.670 1.168", "H -1.911 2.648 -2.791", "H -2.567 1.523 -3.603", "H 0.264 -2.612 1.116", "H 0.683 -2.323 2.599", "H 0.291 -1.390 -2.363", "H 0.428 -2.618 -3.331"], "the products' complex": ["O 0.790 1.252 -0.497", "Si -0.473 1.781 0.420", "Si 0.458 2.546 2.443", "Si -1.734 3.381 -0.761", "Si -2.432 -0.106 1.955", "O -1.490 0.498 0.731", "O 0.560 0.973 -3.089", "O -1.658 -1.633 -1.249", "O 2.003 -2.780 -1.092", "O 2.590 -0.532 0.453", "O 1.035 -1.716 2.399", "O -0.233 -3.310 0.497", "O 0.480 -1.722 -3.047", "H 3.444 -0.113 0.636", "H -0.614 2.989 3.373", "H 1.245 1.470 3.101", "H 1.355 3.700 2.170", "H -2.294 2.785 -2.003", "H -2.861 3.856 0.086", "H -0.894 4.551 -1.128", "H -2.755 -1.510 1.629", "H -1.679 -0.030 3.231", "H -3.676 0.692 2.067", "H 0.705 1.172 -1.499", "H 1.338 1.305 -3.564", "H -1.552 -0.800 -0.756", "H -0.968 -1.614 -1.950", "H 1.113 -2.141 -2.399", "H 1.251 -3.092 -0.533", "H 2.006 0.179 0.089", "H 2.340 -1.998 -0.599", "H 1.631 -1.227 1.784", "H 0.635 -1.036 2.960", "H -0.807 -2.740 -0.065", "H 0.080 -2.725 1.223", "H 0.589 -0.013 -3.185", "H 0.472 -2.290 -3.832"], "saddle 3": ["O 0.742 0.408 0.762", "Si -0.787 1.263 0.655", "Si 0.307 3.188 1.798", "Si -1.226 2.567 -1.258", "Si -2.407 1.183 2.372", "O -1.568 -0.262 -0.002", "O -1.044 -0.634 -1.323", "O -0.873 -3.326 -1.553", "O -1.434 -2.563 1.493", "O 1.121 -1.952 1.089", "O 1.528 -0.342 -2.337", "O 1.839 -2.856 -1.328", "O 2.805 1.320 -0.580", "H 0.915 -0.766 0.895", "H -0.623 4.293 2.202", "H 1.024 2.821 3.065", "H 1.357 3.882 0.977", "H -1.642 3.929 -0.814", "H 0.020 2.755 -2.057", "H -2.273 2.072 -2.198", "H -3.442 0.111 2.327", "H -1.733 1.079 3.699", "H -3.126 2.489 2.360", "H 2.498 0.763 -1.336", "H -1.064 -1.630 -1.313", "H 0.111 -3.350 -1.557", "H -1.137 -3.580 -2.450", "H -1.721 -2.389 2.403", "H -1.629 -1.731 0.992", "H 1.424 -2.356 0.229", "H 0.217 -2.330 1.291", "H 0.616 -0.322 -1.957", "H 1.422 -0.163 -3.284", "H 1.897 -2.001 -1.823", "H 2.660 -3.342 -1.503", "H 3.656 0.943 -0.310", "H 1.569 0.828 0.376"], "intermediate 2": ["O 1.616 0.513 0.677", "Si -0.282 0.541 1.125", "Si 0.210 0.033 3.371", "Si -0.408 2.834 0.606", "Si -2.697 0.282 1.468", "O -0.622 -0.699 -0.052", "O 0.481 -1.390 -0.765", "O 0.124 1.851 -3.227", "O -1.907 0.220 -2.364", "O 3.028 -1.482 1.657", "O 1.151 -3.350 1.030", "O -0.839 -2.248 -2.967", "O 2.300 1.205 -1.746", "H 2.184 -0.260 0.987", "H 0.111 -1.439 3.587", "H 1.548 0.468 3.857", "H -0.821 0.673 4.234", "H -1.333 3.052 -0.541", "H -1.005 3.533 1.779", "H 0.878 3.512 0.280", "H -3.544 0.340 0.237", "H -3.054 -1.007 2.138", "H -3.233 1.354 2.364", "H 1.885 0.746 -0.270", "H -0.014 -1.761 -1.549", "H 0.266 1.646 -4.164", "H -0.647 1.295 -2.957", "H -2.810 0.558 -2.265", "H -1.611 -0.022 -1.459", "H 3.839 -1.671 1.161", "H 2.433 -2.258 1.494", "H 0.821 -2.717 0.347", "H 0.470 -3.352 1.720", "H -1.432 -3.001 -2.819", "H -1.422 -1.458 -2.975", "H 2.832 2.014 -1.705", "H 1.506 1.443 -2.296"], "saddle 4": ["O 1.617 0.502 0.658", "Si -0.181 0.550 1.111", "Si 0.205 0.066 3.385", "Si -0.442 2.837 0.615", "Si -2.633 0.129 1.367", "O -0.670 -0.671 0.010", "O 0.473 -1.449 -0.864", "O 0.257 1.854 -3.239", "O -1.813 0.280 -2.374", "O 3.030 -1.421 1.652", "O 1.189 -3.275 0.988", "O -1.221 -2.379 -2.891", "O 2.367 1.244 -1.678", "H 2.212 -0.256 0.995", "H 0.154 -1.407 3.603", "H 1.508 0.558 3.909", "H -0.878 0.675 4.204", "H -1.343 3.014 -0.557", "H -1.099 3.497 1.777", "H 0.822 3.571 0.329", "H -3.480 0.166 0.140", "H -2.908 -1.173 2.043", "H -3.192 1.185 2.271", "H 1.914 0.774 -0.285", "H -0.130 -1.854 -1.535", "H 0.425 1.615 -4.163", "H -0.522 1.308 -2.969", "H -2.683 0.696 -2.279", "H -1.533 0.042 -1.463", "H 3.849 -1.596 1.164", "H 2.440 -2.201 1.473", "H 0.852 -2.660 0.282", "H 0.494 -3.291 1.663", "H -1.920 -2.978 -2.587", "H -1.634 -1.488 -2.891", "H 2.883 2.061 -1.599", "H 1.594 1.473 -2.264"]}, "run_times": ["search by a learned potential (OrbMol-v2) plus a model of solvation (37 atoms): 1,186 s on 32 vCPUs (AMD EPYC).", "convergence of saddles, with the descents to their ends, by B3LYP-D4 in C-PCM water, in PySCF, 6 runs (37 atoms): 1,142 to 1,616 s each on 16 vCPUs (AMD EPYC, Intel Xeon).", "relaxation of the lowest candidates by B3LYP-D4 in C-PCM water, in PySCF, 4 runs (37 atoms): 597 to 775 s each on 16 vCPUs (AMD EPYC, Intel Xeon).", "vibrations by B3LYP-D4 in C-PCM water, in PySCF, 8 runs (37 atoms): 1,173 to 2,186 s each on 32 vCPUs (AMD EPYC, Intel Xeon).", "search by a learned potential (OrbMol-v2) plus a model of solvation, 3 runs (15 to 22 atoms): 21 to 848 s each on 16 vCPUs (AMD EPYC).", "relaxation of the lowest candidates by B3LYP-D4 in C-PCM water, in PySCF, 4 runs (3 to 16 atoms): 17 to 224 s each on 4 vCPUs (AMD EPYC).", "vibrations by B3LYP-D4 in C-PCM water, in PySCF, 3 runs (15 to 22 atoms): 125 to 332 s each on 16 vCPUs (AMD EPYC, Intel Xeon).", "relaxation of the lowest candidates by B3LYP-D4 in C-PCM water, in PySCF (22 atoms): 221 s on 8 vCPUs (AMD EPYC).", "search by a learned potential (OrbMol-v2) plus a model of solvation, 2 runs (3 to 4 atoms): 10 to 60 s each on 4 vCPUs (AMD EPYC).", "vibrations by B3LYP-D4 in C-PCM water, in PySCF, 2 runs (3 to 4 atoms): 7 to 13 s each on 4 vCPUs (AMD EPYC).", "def2-TZVPD single points in PySCF, in four functionals in SMD water, and in ωB97M-V also in C-PCM and a vacuum, 8 runs (37 atoms): 987 to 1,579 s each on 8 vCPUs (AMD EPYC, Intel Xeon).", "def2-TZVPD single points in PySCF, in four functionals in SMD water, and in ωB97M-V also in C-PCM and a vacuum, 5 runs (3 to 22 atoms): 18 to 386 s each on 4 vCPUs (AMD EPYC, Intel Xeon)."]}